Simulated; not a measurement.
{"formula": "NiCr3(SO4)6", "space_group": "R3", "property": "surface energy and work function", "of": {"face": "(1 0 -1 1)", "terminations": ["2 O, with SO at 0.30 Å beneath it as cut", "O, with CrO at 0.12 Å beneath it as cut"]}, "method": {"name": "r²SCAN on a slab", "program": "dft", "known_error": "In our r²SCAN tests on four faces of Fe and Ni, work functions were 0.25 to 1.0 eV too low, and Fe's mean surface energy matched measurement; other magnets' are untested."}, "notes": ["The slab was started in the crystal's magnetic order, and no other was tried at the face.", "The surface stress is rough: in our test on one face of a metal, it went from 0.8 to 1.9 N/m with the mesh and the thickness.", "The moments are sizes, for each element's outermost atoms, however deep those lie. Each is within a sphere whose radius is about 0.4 of its atom's shortest bond, so a change in that bond at the face changes the value by that alone.", "The slab's two sides differ, so its energy and stress are their means, and any pair of numbers is in the order of the terminations.", "In r²SCAN+U (U = 2.4 eV on Ni and 1 eV on Cr) the crystal has a gap of 0.08 eV. Here it's relaxed and cut without the U, which our slabs keep only for closed shells, or for magnets with a clear gap. The slab's d or f electrons may still have settled in other orbitals than the crystal's, which isn't checked directly.", "The slab's atoms weren't shaken in DFT, so any distortion that orders the orbitals at the face may have been missed. In our tests with a U on six faces whose ions have a choice of orbitals, shaking lowered two surface energies, by 12 and 23%.", "The slab is bare and stoichiometric. A learned potential (PET-OMat) chose its cut and starting positions, from which r²SCAN relaxed it, with its middle held. A reconstruction may have been missed, and no other thickness was tried.", "The remaining notes are on the crystal's structure and ground state.", "Without a U, r²SCAN can turn an insulating oxide or halide with moments into a metal.", "r²SCAN can give a metal moments that are too large, or that the real one lacks, and can choose the wrong order."], "caution": "Some of these results are doubtful; see the notes after them.", "values": {"mean_surface_energy_J_per_m2": 0.79, "work_function_eV": [7.66, 7.19], "mean_tensile_surface_stress_averaged_over_directions_N_per_m": -0.5, "outer_atoms_move_out_from_slab_middle_A": [{"O": {"least": -0.09, "greatest": 0.1}}, {"O": 0.13}], "moment_within_spheres_of_topmost_atoms_μB": [{"Ni": 1.59, "Cr": 2.33}, {"Ni": 1.69, "Cr": 2.33}], "their_moment_within_spheres_in_the_crystal_μB": [{"Ni": 1.79, "Cr": 2.19}, {"Ni": 1.79, "Cr": 2.34}]}, "structure": {"cell": {"a": 8.129, "c": 22.02}, "sites": [["Ni", "3a", 0, 0, -0.0003], ["Cr", "3a", 0, 0, 0.2063], ["Cr", "3a", 0, 0, 0.4936], ["Cr", "3a", 0, 0, 0.6994], ["S", "9b", 0.002, 0.7116, 0.0991], ["S", "9b", 0.0491, 0.3776, 0.2673], ["O", "9b", -0.0097, 0.1924, 0.5424], ["O", "9b", 0.0427, 0.8312, 0.4415], ["O", "9b", 0.0856, 0.8592, 0.7497], ["O", "9b", 0.0874, 0.8557, 0.0518], ["O", "9b", 0.1408, 0.6828, 0.824], ["O", "9b", 0.1626, 0.4647, 0.9287], ["O", "9b", 0.1886, 0.4307, 0.6142], ["O", "9b", 0.197, 0.443, 0.3159]], "relaxed_in": "r²SCAN", "starting_structure": "a calculated one from the Materials Project", "slab": {"atoms": 68, "thickness_A": 13.4, "surface_cell": {"a": 8.13, "b": 8.71, "gamma": 117.8}}}, "ground_state": {"method": "r²SCAN", "program": "dft", "energy_above_hull_meV_per_atom": 10, "magnetic_order": "ferrimagnetic"}, "notes_on_the_results": {"notes": ["Relaxing moves Cr atoms by up to 2.5 Å, so the values are of a face that has rearranged, and may no longer end as it was cut.", "The slab has a gap of 0.17 eV, at whose middle the Fermi level is taken.", "The cut breaks 4.8 Cr–O (1.96 Å), 3.2 Ni–O (2.01 to 2.03 Å) and 1.6 S–O (1.48 Å) bonds per nm², for the two new faces together.", "Another cut of this face gives 0.96 J/m², as the mean of its two sides.", "The remaining notes are on the crystal's structure and ground state.", "The ground state's Fermi level lies less than 0.1 eV below a gap of about 2.6 eV, with 1 hole between them for every 34 atoms. A functional without exact exchange, or a high symmetry, can spread out a carrier that the real crystal traps."]}, "run_times": {"this_property": ["The learned potential PET-OMat, first guess at the structure, which DFT may not use (34 atoms): 15 s on 4 vCPUs (AMD EPYC).", "The learned potential PET-OMat, screening and relaxations of candidate slabs, 4 runs: from 2.5 min (at most 96 atoms, 1 face) to 10 min (at most 198 atoms, 10 faces) on 16 vCPUs (Intel Xeon), summing to 20 min.", "r²SCAN relaxation in a fixed cell, 4 runs (68 atoms, 25 k-points, spin-polarised, cell with vacuum): from 2.7 min (10 steps) to 20 min (13 steps) on 16 vCPUs, summing to 32 min.", "r²SCAN single point, 7 runs (spin-polarised): from 4.3 min to 9.5 min (both of those: 68 atoms, 49 k-points, cell with vacuum) on 16 vCPUs, summing to 48 min.", "r²SCAN single point with band energies (68 atoms, 49 k-points, bands at 20 k-points, spin-polarised, cell with vacuum): 7.1 min on 16 vCPUs (Intel Xeon).", "Together these used 28 vCPU-hours.", "These runs were for 4 cuts of its faces together."]}}